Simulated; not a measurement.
{"formula": "AcMnOsGe2", "space_group": "I-4m2", "property": "magnetic ground state among collinear orders", "method": {"name": "r²SCAN", "program": "dft", "known_error": "On metals of V to Ni other than oxides and halides in our tests, it told rightly whether a magnet has a net moment or is an antiferromagnet in 82 of 96, made strong magnets' net moments 14% too large on average, and gave moments to 13 of 22 that have no magnetic order."}, "notes": ["The moments are spins alone, and a site's is that within a sphere whose radius is about 0.4 of its atom's shortest bond.", "The values with spin–orbit coupling rest on a further run, with no atom moved and the spins started along c. All the others leave it out.", "The polarisation is averaged over about 0.1 eV.", "Moments that are too large can reverse the polarisation's sign, as they do in iron.", "In our tests r²SCAN made most magnetic metals' net moments too large, a few by over half. A weak moment can be several times too large, and even a large one may not be real."], "caution": "Some of these results are doubtful; see the notes after them.", "values": {"magnetic_order": "ferromagnetic", "kind_of_order_is_decided_in_this_method": true, "net_moment_μB_per_formula_unit": 2.78, "magnetisation_T": 0.32, "site_moments_μB": {"Ac": -0.08, "Mn": 3.34, "Os": -0.18, "Ge": -0.06}, "spin_polarisation_at_fermi_level_percent": 46, "with_spin_orbit": {"sizes_of_spin_moments_μB": {"Mn": 3.35, "Os": 0.16}, "net_spin_moment_μB_per_formula_unit": 2.84}, "without_it_on_the_same_k_points": {"sizes_of_spin_moments_μB": {"Mn": 3.35, "Os": 0.17}, "net_spin_moment_μB_per_formula_unit": 2.8}, "list_of_orders": [{"order": "parallel spins", "energy_meV_per_magnetic_atom": 0}, {"order": "spins opposed in none of the Mn–Mn pairs at 4.19 Å and half at 6.42 Å", "energy_meV_per_magnetic_atom": 14.3}, {"order": "spins opposed in none of the Mn–Mn pairs at 4.19 Å and all at 6.42 Å", "energy_meV_per_magnetic_atom": 31}, {"order": "spins opposed in half of the Mn–Mn pairs at 4.19 Å and half at 6.42 Å", "energy_meV_per_magnetic_atom": 62}, {"order": "spins opposed in all of the Mn–Mn pairs at 4.19 Å and half at 6.42 Å", "energy_meV_per_magnetic_atom": 211}]}, "structure": {"cell": {"a": 4.189, "c": 11.387}, "sites": [["Ac", "2a", 0, 0, 0], ["Mn", "2c", 0, 0.5, 0.25], ["Os", "2d", 0, 0.5, 0.75], ["Ge", "4e", 0, 0, 0.3684]], "relaxed_in": "r²SCAN", "starting_structure": "a calculated one from the Alexandria database"}, "ground_state": {"method": "r²SCAN", "program": "dft", "energy_above_hull_meV_per_atom": 27}, "notes_on_the_results": {"notes": ["By their coarse meshes of k-points, the list's energies can be several meV off.", "This is the lowest state found from five collinear starts. The list's distances and energies, per Mn, are from rougher runs with fewer k-points, on the structure relaxed from parallel spins. With the full k-points, and relaxed only where that promised a gain, the best other state of short period (spins opposed in none of the pairs at 4.19 Å and all at 6.42 Å) lies 28 meV per Mn higher. An order that turns over less often, as with two layers up and two down, or unevenly, as with one spin in four, lies closer to parallel spins, at +12.4 meV per Mn with the full k-points, but isn't counted as the best other state."]}}